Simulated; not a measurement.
{"material": "amorphous Zr₀.₇Si₀.₃O₁.₇₁N₀.₁₉ on GaN", "family": "amorphous insulators on GaN and silicon carbide", "design": {"channel": "GaN", "host": "Zr", "guest": "Si", "share": 0.3, "nitrogen": 0.1}, "what": "one cell of amorphous Zr₀.₇Si₀.₃O₁.₇₁N₀.₁₉", "formula": "Zr25N6O63Si11", "method": "Quenched from the melt with the learned potential PET-MAD, which also gave the vibrations, and relaxed with its cell in r²SCAN (our DFT code). The gap with vibrations is from one snapshot, so its difference from the gap at rest is noisy. A gap is at Γ. It passes over one filled level for every 20 anions, and up to as many empty ones that are spread over fewer than ten atoms. The optical permittivity is from r²SCAN in VASP.", "check_against_measurements": {"summary": "Barriers for holes were compared with 18 photoemission values from three groups, mostly of simple oxides on GaN. A change of insulator within one group's values was 0.63 eV off, against 1.03 eV for predicting no change, but among the metal oxides alone it was hardly better than predicting no change. Barriers for electrons failed the same check (1.6 eV off, no better than no change), and oxynitrides, the interface's own dipole and the other properties are unchecked.", "properties": {"barrier for holes": {"bar": "missed, with an error in a change of 0.63 eV, where 0.5 was allowed and predicting no change gives 1.03", "least_change_taken_as_resolved": "0.65 eV"}}, "failed": {"barrier for electrons": "an error in a change of 1.63 eV, against a bar of 0.50 and 1.60 for predicting no change"}}, "known_limit": "Against 12 measured cases on GaN and SiC, ten of this method's conduction edges were within about 0.8 eV, as often high as low. MgO's was about 3 eV too low, and that of an oxide of Al and Ti 1.5 eV too high. So a change in the barrier for electrons between insulators was no better than predicting none.", "caveats": ["By our own rule, a cell is partly crystallised if its cations' strongest Bragg peak is over half a perfect crystal's. Glassy ones have 0.15 to 0.4 of it, and some lie between.", "The hybrid's gaps of these glasses can miss those of real films by about 2 eV either way. Silica's is 9.9 eV against a measured 8.9 (Afanas'ev and Stesmans, 2000), and MgO's barriers on GaN are 2.3 eV for holes and 0.1 for electrons, against a measured 1.2 and 2.8 (Supardan and colleagues, 2019)."], "quench_ps": 13.8, "partly_crystallised": false, "density_g_cm3": 4.504, "optical_permittivity_zz": 3.988, "gap_ev": {"r2scan": 3.958, "hse06": 5.031, "dielectric_dependent_pbe0": 5.804, "dielectric_dependent_pbe0_with_vibrations": 5.727}, "cations": {"Si": {"anions_around": 4.0, "median_bond_angstrom": 1.649}, "Zr": {"anions_around": 6.44, "median_bond_angstrom": 2.14}}, "largest_force_left_ev_angstrom": 0.051, "structure_from_learned_potential": {"lattice_angstrom": [[11.097, 0.0, 0.0], [0.0, 11.097, 0.0], [0.0, 0.0, 11.097]], "sites_fractional": [["Zr", 0.2075, 0.23, 0.2157], ["O", 0.2327, 0.5637, 0.1463], ["Zr", 0.8489, 0.7468, 0.2684], ["Zr", 0.518, 0.7345, 0.7475], ["Si", 0.886, 0.7652, 0.5254], ["O", 0.1307, 0.0622, 0.4538], ["O", 0.7348, 0.7935, 0.0929], ["Zr", 0.9878, 0.9839, 0.0906], ["Zr", 0.2268, 0.753, 0.6646], ["O", 0.2923, 0.1916, 0.0535], ["Zr", 0.3842, 0.6558, 0.2771], ["O", 0.8135, 0.1276, 0.7173], ["N", 0.6684, 0.8892, 0.3724], ["O", 0.3682, 0.0572, 0.4433], ["O", 0.1466, 0.1463, 0.8618], ["O", 0.046, 0.1791, 0.6449], ["O", 0.1395, 0.3419, 0.0916], ["Si", 0.4539, 0.2216, 0.7707], ["O", 0.237, 0.2595, 0.5173], ["N", 0.4884, 0.1735, 0.6304], ["O", 0.6276, 0.001, 0.5995], ["Zr", 0.6222, 0.6428, 0.0679], ["O", 0.3725, 0.3013, 0.2749], ["Si", 0.0249, 0.5603, 0.6208], ["Si", 0.1947, 0.5884, 0.0067], ["O", 0.6504, 0.3894, 0.2686], ["Zr", 0.2084, 0.4473, 0.483], ["O", 0.5164, 0.6117, 0.3902], ["O", 0.6706, 0.4388, 0.0495], ["O", 0.5434, 0.8034, 0.5746], ["O", 0.9458, 0.851, 0.4178], ["O", 0.5486, 0.2098, 0.0782], ["Zr", 0.4282, 0.4879, 0.8352], ["O", 0.2605, 0.0663, 0.6592], ["Si", 0.752, 0.4421, 0.1779], ["O", 0.423, 0.8434, 0.3518], ["O", 0.6663, 0.0692, 0.9037], ["Zr", 0.9169, 0.4847, 0.9018], ["Si", 0.1664, 0.1438, 0.5752], ["O", 0.7677, 0.1947, 0.1543], ["O", 0.1411, 0.8654, 0.768], ["O", 0.5296, 0.6226, 0.9132], ["Si", 0.8467, 0.7768, 0.9978], ["Si", 0.9092, 0.2341, 0.1257], ["O", 0.9409, 0.5377, 0.736], ["Zr", 0.7535, 0.958, 0.7807], ["O", 0.5571, 0.5585, 0.6855], ["N", 0.8966, 0.3905, 0.1437], ["Zr", 0.9684, 0.0259, 0.371], ["O", 0.2642, 0.8485, 0.5193], ["O", 0.7558, 0.5897, 0.2006], ["O", 0.1722, 0.5664, 0.6406], ["O", 0.8168, 0.6436, 0.9441], ["Zr", 0.0616, 0.4917, 0.2037], ["Zr", 0.4288, 0.0729, 0.0698], ["O", 0.9566, 0.7943, 0.0945], ["O", 0.1499, 0.9413, 0.0116], ["N", 0.793, 0.8461, 0.6124], ["O", 0.2598, 0.5872, 0.3899], ["O", 0.5649, 0.3014, 0.8291], ["Zr", 0.4296, 0.9817, 0.5939], ["O", 0.245, 0.5041, 0.8996], ["O", 0.3111, 0.0606, 0.2198], ["O", 0.4089, 0.3931, 0.9922], ["Zr", 0.9669, 0.2055, 0.8121], ["Zr", 0.2452, 0.994, 0.8372], ["N", 0.9299, 0.1478, 0.9966], ["O", 0.6293, 0.8411, 0.8311], ["O", 0.4796, 0.553, 0.1559], ["O", 0.3435, 0.3248, 0.77], ["O", 0.3553, 0.6465, 0.7497], ["Zr", 0.2561, 0.9361, 0.3463], ["O", 0.0044, 0.705, 0.5896], ["Si", 0.6673, 0.874, 0.5273], ["Si", 0.2519, 0.8425, 0.0549], ["O", 0.8242, 0.3329, 0.8663], ["Zr", 0.5728, 0.5013, 0.5162], ["N", 0.5935, 0.1769, 0.4012], ["Zr", 0.4955, 0.3724, 0.1547], ["O", 0.3784, 0.8751, 0.7369], ["O", 0.8213, 0.1139, 0.4322], ["O", 0.8724, 0.8921, 0.9094], ["Zr", 0.6935, 0.1886, 0.5622], ["O", 0.9853, 0.6336, 0.2721], ["O", 0.8584, 0.9703, 0.2272], ["Zr", 0.4298, 0.2337, 0.4568], ["O", 0.407, 0.1138, 0.8633], ["O", 0.1401, 0.374, 0.3219], ["O", 0.2694, 0.8066, 0.194], ["O", 0.0931, 0.9565, 0.2494], ["O", 0.3647, 0.9153, 0.991], ["O", 0.0239, 0.4653, 0.5126], ["O", 0.808, 0.675, 0.4403], ["Si", 0.5481, 0.8683, 0.2794], ["O", 0.0084, 0.1681, 0.2205], ["O", 0.6864, 0.3637, 0.5508], ["Zr", 0.6912, 0.2307, 0.9534], ["O", 0.0541, 0.3596, 0.8598], ["O", 0.4145, 0.4142, 0.5101], ["O", 0.2319, 0.7242, 0.9728], ["Zr", 0.2247, 0.3088, 0.9261], ["O", 0.551, 0.993, 0.1971], ["O", 0.5328, 0.7606, 0.1815], ["Zr", 0.6955, 0.0838, 0.2886], ["O", 0.0494, 0.5622, 0.0138]]}, "structure_after_r2scan": {"lattice_angstrom": [[11.151, 0.074, -0.122], [0.074, 11.259, -0.016], [-0.122, -0.016, 10.812]], "sites_fractional": [["Zr", 0.2076, 0.2289, 0.2132], ["O", 0.2326, 0.5656, 0.1455], ["Zr", 0.8541, 0.7405, 0.2709], ["Zr", 0.5154, 0.7309, 0.743], ["Si", 0.8869, 0.7675, 0.5314], ["O", 0.1362, 0.0671, 0.4453], ["O", 0.7355, 0.7872, 0.0962], ["Zr", 0.9809, 0.9804, 0.0853], ["Zr", 0.2189, 0.752, 0.6596], ["O", 0.2955, 0.1966, 0.0479], ["Zr", 0.3855, 0.657, 0.2806], ["O", 0.8133, 0.1277, 0.7224], ["N", 0.6681, 0.8904, 0.3723], ["O", 0.3784, 0.0458, 0.4523], ["O", 0.1437, 0.1499, 0.861], ["O", 0.0428, 0.1786, 0.6359], ["O", 0.1351, 0.3415, 0.0875], ["Si", 0.4574, 0.2235, 0.7747], ["O", 0.2407, 0.2584, 0.5185], ["N", 0.4965, 0.1759, 0.6335], ["O", 0.6358, 0.0035, 0.6049], ["Zr", 0.6217, 0.6391, 0.0732], ["O", 0.3747, 0.2979, 0.2723], ["Si", 0.0244, 0.5601, 0.6116], ["Si", 0.1921, 0.5903, 0.0028], ["O", 0.6542, 0.4004, 0.2872], ["Zr", 0.2161, 0.4459, 0.4866], ["O", 0.5184, 0.6147, 0.3987], ["O", 0.6702, 0.4317, 0.0588], ["O", 0.5412, 0.8153, 0.5756], ["O", 0.9399, 0.8547, 0.4218], ["O", 0.5516, 0.2071, 0.0881], ["Zr", 0.428, 0.4889, 0.8335], ["O", 0.2599, 0.0683, 0.6582], ["Si", 0.7554, 0.4407, 0.1896], ["O", 0.4219, 0.8409, 0.3505], ["O", 0.6639, 0.0729, 0.9108], ["Zr", 0.9147, 0.4867, 0.8913], ["Si", 0.1665, 0.1464, 0.5713], ["O", 0.7706, 0.2039, 0.1606], ["O", 0.1351, 0.8732, 0.7581], ["O", 0.5323, 0.6203, 0.9116], ["Si", 0.845, 0.7732, 0.9983], ["Si", 0.9129, 0.2367, 0.1316], ["O", 0.9323, 0.535, 0.7202], ["Zr", 0.7436, 0.9613, 0.7859], ["O", 0.559, 0.558, 0.68], ["N", 0.8995, 0.3904, 0.1546], ["Zr", 0.9681, 0.0262, 0.3724], ["O", 0.2373, 0.8316, 0.5021], ["O", 0.7602, 0.5871, 0.2033], ["O", 0.1697, 0.5623, 0.6437], ["O", 0.8171, 0.6441, 0.9377], ["Zr", 0.0653, 0.491, 0.2053], ["Zr", 0.4285, 0.0757, 0.0669], ["O", 0.9561, 0.7914, 0.0967], ["O", 0.1411, 0.9389, 0.0052], ["N", 0.7914, 0.842, 0.62], ["O", 0.2682, 0.5812, 0.3938], ["O", 0.5656, 0.302, 0.8376], ["Zr", 0.4408, 0.9919, 0.613], ["O", 0.2451, 0.5046, 0.8964], ["O", 0.3074, 0.0629, 0.2191], ["O", 0.4105, 0.3979, 0.9964], ["Zr", 0.9653, 0.2081, 0.8098], ["Zr", 0.238, 0.9949, 0.8333], ["N", 0.9244, 0.1515, 0.9973], ["O", 0.6193, 0.8469, 0.8298], ["O", 0.4827, 0.5525, 0.1618], ["O", 0.3454, 0.3239, 0.7702], ["O", 0.356, 0.6443, 0.7446], ["Zr", 0.2545, 0.9335, 0.3459], ["O", 0.0095, 0.7063, 0.5923], ["Si", 0.668, 0.8761, 0.53], ["Si", 0.2454, 0.8429, 0.0506], ["O", 0.8229, 0.3367, 0.8662], ["Zr", 0.5804, 0.4901, 0.5107], ["N", 0.5945, 0.1797, 0.3974], ["Zr", 0.4991, 0.3724, 0.1594], ["O", 0.3694, 0.8702, 0.7325], ["O", 0.8189, 0.1106, 0.4324], ["O", 0.8663, 0.8923, 0.9147], ["Zr", 0.6997, 0.1897, 0.564], ["O", 0.9921, 0.6334, 0.2739], ["O", 0.8554, 0.9807, 0.2224], ["Zr", 0.4306, 0.2261, 0.452], ["O", 0.4114, 0.1093, 0.8581], ["O", 0.1504, 0.3739, 0.3208], ["O", 0.2644, 0.8061, 0.1924], ["O", 0.0864, 0.9517, 0.2473], ["O", 0.3553, 0.9189, 0.9903], ["O", 0.0287, 0.4701, 0.4974], ["O", 0.8154, 0.6732, 0.4439], ["Si", 0.5459, 0.8668, 0.2796], ["O", 0.013, 0.1708, 0.2263], ["O", 0.7017, 0.3602, 0.5618], ["Zr", 0.6981, 0.2324, 0.9607], ["O", 0.0519, 0.3629, 0.8489], ["O", 0.4238, 0.405, 0.5066], ["O", 0.2255, 0.7249, 0.9662], ["Zr", 0.2211, 0.3135, 0.9217], ["O", 0.5466, 0.9895, 0.1954], ["O", 0.5316, 0.7596, 0.1793], ["Zr", 0.6922, 0.0833, 0.2817], ["O", 0.0484, 0.5612, 0.0081]]}, "run_times": ["r²SCAN and HSE06 on the channel's crystal in our DFT code (4 atoms): 11 s on 16 vCPUs (Intel Xeon).", "melt, quench and vibrations of the glass with PET-MAD, 6 runs (105 atoms): 953 to 1,936 s each on 4 vCPUs (AMD EPYC, Intel Xeon).", "r²SCAN relaxation of the glass in our DFT code, 6 runs (105 atoms): 197 to 907 s each on 16 vCPUs (AMD EPYC, Intel Xeon).", "levels of the glass in our DFT code, once with HSE06 and twice with dielectric-dependent PBE0, 6 runs (105 atoms): 199 to 550 s each on 16 vCPUs (AMD EPYC, Intel Xeon).", "melt and quench of the insulator on the channel with PET-MAD, 10 runs (284 atoms): 659 to 1,683 s each on 16 vCPUs (AMD EPYC, Intel Xeon).", "r²SCAN relaxation of the stack in our DFT code, 10 runs (374 atoms): 329 to 1,297 s each on 16 vCPUs (Intel Xeon)."]}